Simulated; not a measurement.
{"formula": "LiGe3P3", "space_group": "Pmc2_1", "property": "band gap", "method": {"name": "HSE06, without phonons or spin–orbit coupling, but for the values that name the coupling", "program": "dft", "known_error": "In our tests on 150 semiconductors to which it gave 1 to 4 eV, HSE06 missed the measured gap by 0.3 eV on average, and was up to about 1 eV too narrow in ionic ones."}, "notes": ["Coordinates of k are in the reciprocal axes of the conventional cell."], "values": {"band_gap_eV": 1.48, "gap_type": "indirect", "valence_top_at": "zone-boundary point k = (0, 0.5, 0)", "conduction_bottom_at": "zone-boundary point k = (0.5, 0, 0)", "least_direct_gap_eV": 1.85, "least_direct_gap_at": "zone-boundary point k = (0, 0.5, 0)", "band_gap_with_spin_orbit_eV": 1.48}, "structure": {"cell": {"a": 3.616, "b": 7.983, "c": 10.037}, "sites": [["Li", "2a", 0, 0.1412, 0], ["Ge", "2a", 0, 0.1863, 0.2817], ["Ge", "2a", 0, 0.4942, 0.359], ["Ge", "2b", 0.5, 0.297, 0.5956], ["P", "2a", 0, 0.2541, 0.737], ["P", "2b", 0.5, 0.1009, 0.4253], ["P", "2b", 0.5, 0.4365, 0.0026]], "relaxed_in": "r²SCAN", "starting_structure": "a calculated one, made by putting other elements into a structure from the Materials Project or the Crystallography Open Database and relaxing it with the learned potential PET-OMat"}, "ground_state": {"method": "r²SCAN", "program": "dft", "energy_above_hull_meV_per_atom": 3, "band_gap_eV": 1.11, "magnetic_order": "none"}, "notes_on_the_results": {"notes": ["Spin–orbit coupling doesn't change the gap in r²SCAN on this structure, and so is taken not to change HSE06's."]}, "run_times": {"this_property": ["HSE06 single point with band energies (14 atoms, 72 k-points, bands at 5 k-points): 22 s on 16 vCPUs (AMD EPYC).", "r²SCAN+SOC single point with band energies (14 atoms, 40 k-points, with a search for the band edges over many further k-points): 29 s on 16 vCPUs (AMD EPYC).", "Together these used 14 vCPU-minutes.", "Of these, the runs added for a study of the band edges with spin–orbit coupling (methods run: r²SCAN+SOC) used 7.7 vCPU-minutes.", "A calculation may also rest on runs that weren't added for it."]}}